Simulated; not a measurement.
{"material": "amorphous SiO₂/largely crystalline HfO₂ with an oxide layer of 75% Lu and 25% Sc", "family": "dipole layers between amorphous silica and largely crystalline hafnia", "design": {"dopant": "Sc", "codopant": "Lu", "share": 75}, "added_cations_1e14_per_cm2": {"Lu": 5.44, "Sc": 1.81}, "method": "Learned potentials made this structure. NEP89 quenched the two films, and PET-MAD relaxed them, and then, with every mass set to 25 u, melted the middle of the stack at 5000 K, held it at 3200 K for 4.5 ps, cooled it to 1400 K in 9 ps and then to 100 K, and relaxed it. r²SCAN at 500 eV (PAW, Γ point, dipole correction) then relaxed it for up to 12 steps, towards 0.12 eV/Å. Atoms tagged 0 stayed where the potentials put them, and those tagged 2 moved as one body. The undoped stacks' and crystalline oxides' values were calculated beforehand in the DFT code, with the same PAW files. A threshold shift is the vacuum step of a blank, which is the same stack with a layer of HfO₂, less this stack's.", "check_against_measurements": "This method missed its check: for six elements, differences between mean shifts were 0.32 V off, where 0.25 was allowed and predicting no change gives 0.44. That supports a large change's direction, and not its size. The other quantities are unchecked. No measured shift was compared for Lu. Measured with Sc alone, in other stacks: −0.05 V for a whole film of its oxide, with fixed charge taken out (Adachi et al., ECS Transactions 11(4), 157, 2007).", "limits": "There is no silicon channel, gate metal or fixed charge, and the layer was put at the interface by hand. The potentials have no explicit long-range electrostatics. PET-MAD's energies favour large dipoles more than r²SCAN's do, so it probably exaggerates differences between layers. The slab's free faces can set its gap. The melt's height is fixed by an assumed volume for each oxide, which the added thickness mostly repeats.", "note": "This is one small glass. Its step scatters from glass to glass by 0.6 to 1.2 V, depending on the layer, so only the mean of many is a prediction. A state's shares are as the DFT code divides it among the atoms, and another division would give other shares.", "zero_of_the_shifts": "The blank only adds HfO₂ to HfO₂, which should shift nothing, yet its vacuum step lies 0.26 ± 0.05 V from that of the stack with no layer, for an unknown cause. So the zero of these shifts is unsure by about that much, and those from the blank were mostly more negative than the measured ones. This layer's mean shift is negative from the blank and positive from the stack with no layer, so the calculation doesn't show which way it moves a threshold.", "threshold_shift_of_all_cells_V": {"mean": -0.256, "standard_error": 0.078, "cells": 124, "mean_from_the_stack_with_no_layer": 0.012}, "r2SCAN": {"vacuum_step_hafnia_less_silica_eV": -1.173, "slab_gap_eV": 3.759, "highest_filled_state_shares": {"O": 0.88, "Si": 0.0, "Hf": 0.01, "Lu": 0.11, "Sc": 0.0}, "lowest_empty_state_shares": {"O": 0.5, "Si": 0.04, "Hf": 0.19, "Lu": 0.07, "Sc": 0.2}, "threshold_shift_V": 0.146, "largest_force_left_eV_per_angstrom": 0.18, "dopants": {"Lu": {"effective_coordination_number": 4.61, "oxygen_bond_angstrom": 2.17, "share_of_its_oxygens_on_Si": 0.29, "share_of_its_oxygens_on_Hf": 0.67}, "Sc": {"effective_coordination_number": 5.07, "oxygen_bond_angstrom": 2.095, "share_of_its_oxygens_on_Si": 0.18, "share_of_its_oxygens_on_Hf": 0.82}}, "Si_O_Si_bridges": 43, "oxygens_on_one_Si": 10, "O_O_bonds": 0}, "structure_from_the_learned_potentials": {"cell_angstrom": [10.5, 10.5, 29.0], "elements": "O Si O Si O O O O O O Si O Si O O O O Si O Si O O O Si O O Si O O O O Si Si Si O O Si O Si O O O O O O O Si Si Si O Si O Si Si O Si O O O O Si O Si Si O O O O O O Si O O Hf O O O O O O O Hf O O Hf O O Hf Hf Hf Hf O O O O O Hf O O O O O Hf O Hf Hf Hf O Hf O Hf Hf O O O Hf O Hf Hf O O O O Hf O O O O O O Hf O O Hf O O Hf O O Hf Hf O O O O Lu O O Lu Lu O O O O O Sc O Lu Lu Sc O O Lu O", "tags": "10001100010110110101101110011001111100011100111000100111100001000000010011211212221112221112221121211221212112211211211221221222211222112112221111111111111111111111", "positions_angstrom": [[8.376, 5.075, 10.705], [8.499, 0.38, 6.55], [6.005, 5.307, 8.142], [9.253, 5.872, 7.085], [8.067, 4.041, 15.904], [6.522, 3.561, 10.318], [2.183, 1.842, 8.33], [8.112, 10.235, 7.993], [0.698, 2.908, 6.41], [6.33, 9.035, 9.493], [9.8, 2.844, 7.257], [10.463, 6.323, 10.524], [1.005, 2.224, 9.425], [5.594, 0.103, 7.523], [0.174, 4.472, 12.539], [9.549, 0.486, 11.039], [1.512, 9.627, 7.999], [6.785, 8.748, 11.028], [10.091, 1.973, 8.594], [8.919, 6.512, 10.039], [4.225, 4.127, 9.714], [7.318, 10.379, 5.538], [7.022, 1.033, 9.808], [3.778, 4.868, 11.087], [7.343, 10.069, 11.851], [7.854, 5.862, 6.252], [1.434, 7.113, 6.236], [0.983, 9.657, 12.147], [3.074, 8.293, 9.917], [1.994, 0.681, 5.97], [9.397, 4.352, 7.623], [1.878, 8.88, 13.269], [0.454, 0.645, 11.856], [0.694, 4.95, 11.067], [6.194, 2.142, 14.997], [4.544, 6.292, 11.066], [5.011, 2.874, 6.335], [5.503, 6.865, 6.035], [4.252, 7.87, 6.042], [6.786, 2.746, 17.592], [2.948, 7.945, 12.49], [1.394, 1.34, 10.71], [9.069, 6.907, 8.348], [4.816, 9.271, 5.327], [5.338, 8.504, 11.689], [0.743, 3.744, 9.959], [7.535, 3.908, 11.507], [2.5, 8.381, 8.391], [2.096, 2.129, 6.726], [8.59, 2.023, 6.527], [3.935, 7.789, 11.242], [5.71, 4.23, 5.754], [5.738, 3.947, 9.018], [7.368, 2.586, 16.032], [7.042, 4.364, 12.994], [8.001, 0.903, 11.115], [7.986, 7.627, 10.814], [1.685, 7.072, 7.855], [0.053, 6.23, 6.117], [9.991, 10.393, 6.244], [1.025, 9.971, 6.469], [4.025, 4.033, 12.476], [6.66, 10.376, 8.705], [6.28, 5.552, 6.541], [3.852, 8.416, 7.509], [5.303, 1.534, 5.453], [3.381, 3.003, 6.301], [5.571, 2.79, 7.879], [1.128, 8.597, 5.641], [1.11, 9.895, 16.34], [5.718, 0.02, 5.9], [2.946, 6.941, 5.55], [4.69, 2.622, 19.144], [8.309, 9.327, 18.326], [6.531, 9.256, 21.854], [6.271, 8.315, 14.84], [4.795, 7.868, 19.713], [6.529, 4.01, 21.855], [8.38, 1.38, 15.723], [8.282, 3.683, 23.666], [8.281, 8.935, 23.666], [4.779, 5.124, 22.148], [10.022, 0.161, 18.24], [1.306, 0.171, 20.043], [2.889, 0.547, 15.728], [10.03, 9.258, 21.85], [1.288, 1.241, 23.613], [8.28, 10.372, 22.14], [10.062, 1.653, 19.574], [3.016, 1.551, 19.607], [8.342, 4.178, 18.278], [10.033, 1.283, 21.659], [4.782, 1.241, 23.613], [3.027, 4.011, 21.856], [8.294, 7.85, 19.694], [8.609, 9.422, 16.281], [4.782, 10.371, 22.141], [4.821, 0.142, 19.935], [1.278, 3.681, 23.673], [4.649, 10.202, 16.297], [1.275, 5.414, 20.028], [6.53, 6.534, 21.664], [3.03, 7.787, 23.245], [1.398, 2.646, 19.247], [3.03, 2.534, 23.24], [5.107, 3.629, 14.149], [10.031, 2.537, 23.241], [0.456, 1.549, 13.2], [1.353, 9.357, 18.399], [1.276, 8.934, 23.667], [1.28, 5.122, 22.148], [10.141, 6.67, 19.551], [6.636, 0.092, 17.977], [3.033, 1.288, 21.653], [10.187, 8.089, 17.95], [2.997, 6.611, 19.479], [4.776, 3.681, 23.669], [6.512, 6.778, 19.545], [4.75, 9.365, 18.243], [10.033, 4.006, 21.854], [8.273, 1.244, 23.611], [6.649, 5.446, 17.964], [1.286, 6.494, 23.617], [1.279, 10.374, 22.14], [9.968, 5.368, 17.96], [3.035, 6.537, 21.661], [3.029, 9.262, 21.858], [10.03, 6.533, 21.663], [8.282, 6.493, 23.619], [1.331, 7.883, 19.818], [6.549, 1.487, 19.445], [6.528, 1.284, 21.655], [4.782, 8.931, 23.666], [6.531, 7.785, 23.245], [5.201, 4.921, 15.586], [8.217, 0.157, 19.995], [10.031, 7.79, 23.242], [4.824, 5.351, 19.91], [6.488, 8.086, 17.788], [6.528, 2.536, 23.238], [8.282, 5.123, 22.146], [4.78, 6.491, 23.623], [3.032, 8.192, 17.977], [9.797, 2.713, 17.753], [8.23, 2.701, 19.741], [6.657, 10.162, 15.488], [0.925, 7.988, 14.184], [2.691, 10.038, 14.097], [10.123, 8.024, 15.753], [6.65, 6.659, 15.879], [3.028, 5.144, 17.938], [8.307, 5.35, 19.997], [2.947, 0.323, 18.027], [3.547, 2.411, 14.691], [0.552, 4.421, 15.3], [10.214, 0.976, 16.38], [1.409, 2.041, 16.057], [1.578, 3.138, 13.959], [1.095, 4.017, 17.382], [4.861, 4.358, 18.054], [2.245, 5.338, 11.165], [8.085, 2.38, 11.812], [9.262, 4.853, 14.258], [8.68, 6.603, 15.152]]}, "structure_after_r2SCAN": {"cell_angstrom": [10.5, 10.5, 29.0], "elements": "O Si O Si O O O O O O Si O Si O O O O Si O Si O O O Si O O Si O O O O Si Si Si O O Si O Si O O O O O O O Si Si Si O Si O Si Si O Si O O O O Si O Si Si O O O O O O Si O O Hf O O O O O O O Hf O O Hf O O Hf Hf Hf Hf O O O O O Hf O O O O O Hf O Hf Hf Hf O Hf O Hf Hf O O O Hf O Hf Hf O O O O Hf O O O O O O Hf O O Hf O O Hf O O Hf Hf O O O O Lu O O Lu Lu O O O O O Sc O Lu Lu Sc O O Lu O", "tags": "10001100010110110101101110011001111100011100111000100111100001000000010011211212221112221112221121211221212112211211211221221222211222112112221111111111111111111111", "positions_angstrom": [[8.446, 5.096, 10.552], [8.499, 0.38, 6.55], [6.005, 5.307, 8.142], [9.253, 5.872, 7.085], [8.41, 3.778, 15.299], [6.581, 3.5, 10.246], [2.183, 1.842, 8.33], [8.112, 10.235, 7.993], [0.698, 2.908, 6.41], [6.429, 9.039, 9.527], [9.8, 2.844, 7.257], [10.506, 6.426, 10.468], [1.015, 2.371, 9.34], [5.594, 0.103, 7.523], [0.42, 4.279, 12.102], [9.577, 0.403, 10.972], [1.512, 9.627, 7.999], [6.853, 8.759, 11.083], [10.091, 1.973, 8.594], [8.962, 6.579, 10.006], [4.232, 4.068, 9.659], [7.318, 10.379, 5.538], [7.034, 1.015, 9.832], [3.809, 4.933, 10.947], [7.374, 10.132, 11.945], [7.854, 5.862, 6.252], [1.434, 7.113, 6.236], [1.307, 9.748, 11.525], [3.164, 8.297, 9.864], [1.994, 0.681, 5.97], [9.397, 4.352, 7.623], [1.995, 8.889, 12.742], [0.514, 0.633, 11.705], [0.837, 5.047, 10.744], [6.498, 2.011, 14.342], [4.741, 6.259, 10.916], [5.011, 2.874, 6.335], [5.503, 6.865, 6.035], [4.252, 7.87, 6.042], [7.094, 2.554, 16.95], [3.035, 7.726, 12.322], [1.299, 1.76, 10.804], [9.069, 6.907, 8.348], [4.816, 9.271, 5.327], [5.362, 8.556, 11.637], [0.887, 3.974, 9.516], [7.636, 3.93, 11.344], [2.5, 8.381, 8.391], [2.096, 2.129, 6.726], [8.59, 2.023, 6.527], [4.069, 7.734, 11.112], [5.71, 4.23, 5.754], [5.738, 3.947, 9.018], [7.672, 2.338, 15.412], [7.024, 4.422, 12.746], [8.064, 0.922, 11.089], [8.067, 7.665, 10.855], [1.685, 7.072, 7.855], [0.053, 6.23, 6.117], [9.991, 10.393, 6.244], [1.025, 9.971, 6.469], [3.86, 4.064, 12.329], [6.66, 10.376, 8.705], [6.28, 5.552, 6.541], [3.852, 8.416, 7.509], [5.303, 1.534, 5.453], [3.381, 3.003, 6.301], [5.571, 2.79, 7.879], [1.128, 8.597, 5.641], [1.46, 9.77, 15.679], [5.718, 0.02, 5.9], [2.946, 6.941, 5.55], [5.007, 2.492, 18.468], [8.618, 9.229, 17.613], [6.879, 9.133, 21.136], [6.654, 8.021, 13.956], [5.135, 7.758, 19.022], [6.876, 3.886, 21.137], [8.656, 1.119, 15.12], [8.629, 3.56, 22.948], [8.629, 8.811, 22.949], [5.127, 5.0, 21.431], [10.329, 0.044, 17.454], [1.639, 0.028, 19.318], [3.274, 0.397, 15.156], [10.378, 9.134, 21.133], [1.635, 1.118, 22.896], [8.627, 10.249, 21.423], [10.36, 1.488, 18.838], [3.36, 1.406, 18.911], [8.682, 4.028, 17.599], [10.381, 1.159, 20.942], [5.129, 1.118, 22.895], [3.375, 3.887, 21.138], [8.586, 7.746, 18.97], [8.778, 9.147, 15.569], [5.129, 10.248, 21.424], [5.14, 0.013, 19.255], [1.626, 3.558, 22.956], [5.047, 9.972, 15.539], [1.594, 5.268, 19.283], [6.878, 6.41, 20.946], [3.377, 7.664, 22.527], [1.739, 2.489, 18.594], [3.377, 2.411, 22.523], [5.317, 3.523, 13.73], [10.378, 2.413, 22.524], [0.511, 1.275, 13.209], [1.683, 9.227, 17.711], [1.624, 8.811, 22.95], [1.628, 4.998, 21.43], [10.457, 6.55, 18.853], [6.927, -0.076, 17.366], [3.38, 1.164, 20.936], [10.503, 8.002, 17.324], [3.341, 6.508, 18.773], [5.124, 3.558, 22.951], [6.842, 6.641, 18.835], [5.103, 9.22, 17.54], [10.381, 3.883, 21.137], [8.621, 1.121, 22.893], [7.01, 5.279, 17.294], [1.634, 6.37, 22.9], [1.627, 10.25, 21.422], [10.276, 5.273, 17.251], [3.382, 6.414, 20.943], [3.376, 9.138, 21.141], [10.378, 6.41, 20.946], [8.63, 6.37, 22.901], [1.672, 7.749, 19.129], [6.864, 1.353, 18.77], [6.876, 1.16, 20.937], [5.129, 8.808, 22.949], [6.879, 7.662, 22.528], [5.409, 4.708, 15.224], [8.604, 0.05, 19.286], [10.378, 7.666, 22.525], [5.174, 5.238, 19.221], [6.752, 7.892, 17.039], [6.876, 2.413, 22.521], [8.63, 5.0, 21.428], [5.128, 6.367, 22.905], [3.358, 8.052, 17.275], [10.141, 2.604, 17.076], [8.556, 2.577, 19.066], [6.989, 9.911, 14.535], [0.801, 8.119, 13.441], [2.91, 10.004, 13.483], [10.338, 7.849, 15.184], [6.927, 6.494, 15.226], [3.375, 5.041, 17.285], [8.664, 5.237, 19.3], [3.349, 0.158, 17.33], [3.883, 2.166, 14.155], [1.015, 4.348, 14.766], [10.63, 0.889, 15.552], [1.838, 1.961, 15.563], [1.947, 2.978, 13.46], [1.47, 3.926, 16.886], [5.199, 4.223, 17.383], [2.347, 5.553, 10.823], [8.26, 2.436, 11.7], [9.678, 4.665, 13.856], [8.969, 6.377, 14.652]]}, "run_times": ["melt and quench of 2 cells with the learned potential PET-MAD, 64 runs (164 atoms): 2,024 to 5,140 s each on 4 vCPUs (AMD EPYC, Intel Xeon).", "r²SCAN relaxation, 128 runs (164 atoms): 130 to 1,020 s each on 16 vCPUs (AMD EPYC, Intel Xeon).", "HSE06 single point, 4 runs (164 atoms): 425 to 596 s each on 16 vCPUs (AMD EPYC)."]}